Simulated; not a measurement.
{"formula": "Co3O4", "space_group": "Fd-3m", "property": "the optical frequencies, with the atoms that move in each", "method": {"name": "lattice dynamics at Γ, starting from the crystal as relaxed in LAK", "program": "VASP 6.6.1", "run_in": "LAK", "as_run": ["VASP calculated the vibrations at Γ from displacements in LAK, for the relaxed crystal, in its magnetic order and averaged over that order's domains."], "in_general": "The harmonic frequencies at the zone centre of the primitive cell are calculated in the ground state's own method and magnetic order, for a metal or an insulator. They leave out the longitudinal shift, anharmonicity and the rest of the zone, so they can't show that a crystal is stable. Against 15 or more crystals' measurements, r²SCAN's and HSE06's highest frequency was typically 2 or 3% off, more if soft. Our DFT code gives the force constants, or VASP the forces on displaced atoms, from which our own scripts take them. The scripts impose the crystal's symmetry and the acoustic sum rule, and find the modes."}, "notes": ["VASP calculated the vibrations at Γ from displacements in LAK, for the relaxed crystal, in its magnetic order and averaged over that order's domains."], "values": {"lowest_optical_vibration_at_Γ_in_cm⁻¹": 198, "highest_vibration_at_Γ_without_the_longitudinal_shift_in_cm⁻¹": 675}, "structure": {"origin_choice": 2, "cell": {"a": 8.16}, "sites": [["Co", "8a", 0.125, 0.125, 0.125], ["Co", "16d", 0.5, 0.5, 0.5], ["O", "32e", 0.2635, 0.2635, 0.2635]], "relaxed_in": "LAK", "starting_structure": "a measured one from the Crystallography Open Database"}, "notes_on_the_results": {"notes": ["Optical vibrations at Γ in cm⁻¹, each with the element that has the largest share of its kinetic energy: 198 (×3, 93% Co), 220 (×3, 89% Co), 240 (×3, 78% Co), 358 (×2, 99% Co), 389 (×3, 93% Co), 453 (×3, 100% O), 470 (100% Co), 483 (×2, 100% O), 515 (×3, 78% O), 518 (×3, 95% O), 522 (×2, 99% O), 554 (×3, 70% O), 609 (×3, 98% O), 639 (×3, 85% O), 665 (100% O), 675 (100% O). In a polar crystal these are the transverse frequencies.", "Each element's frequency in cm⁻¹, if one of its atoms moved in every primitive cell, all in step, with the other atoms held, as a root mean square over sites and directions: Co 331 and O 531. The root mean square of all the frequencies at Γ, with the three acoustic ones as zero, is 457 cm⁻¹."]}, "run_times": {"this_calculation": ["VASP, LAK forces in one displaced cell for Γ phonons, 14 runs (28 atoms, 108 k-points, spin-polarised): 20 to 42 min each on 16 vCPUs (AMD EPYC), summing to 6.9 h."]}}